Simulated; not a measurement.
{"formula": "Au6Zn5Ga", "space_group": "Cmmm", "property": "optical response and colour of a metal", "method": {"name": "r²SCAN", "program": "dft", "known_error": "In our tests on 21 metals, its reflectance near 633 nm missed the measured one by 4 percentage points in the median, but by 19 to 28 in copper, TiN and AuAl₂, and in an earlier test by 38 in VN."}, "notes": ["The spectrum is that of independent particles, without local fields or spin–orbit coupling. The free electrons' damping isn't calculated, but taken as 0.1 eV. The transitions between bands are smeared by 0.1 eV, and their lifetimes, which would smooth peaks and dips, are left out.", "A reflectance is a flat surface's at normal incidence, and the colour is that of its mirror reflection in daylight. They and ε are means over polarisations. The film is free-standing and has that mean ε, and the sunlight is AM1.5G. The sphere is far smaller than the wavelength, and a value for a range is a mean over photon energy. The dip is the lowest clear local minimum from 390 to 750 nm, and its place is only rough.", "r²SCAN puts the filled d bands of Au too high, so any transitions from them begin too low, in a true metal by some tenths of an eV.", "The lowest plasmon is taken as the first energy at which ε₁ rises through zero with an ε₂ under 2, or under 5 if that zero is sharp. The strongest peak of energy loss can lie far higher. Over 8 eV ε₁ often grazes zero, so the plasmon can be many eV wide, and another zero could have counted. Its energy hasn't been tested against measurement."], "structure": {"cell": {"a": 4.422, "b": 13.302, "c": 6.438}, "sites": [["Au", "4k", 0, 0, 0.2509], ["Au", "8n", 0, 0.333, 0.2472], ["Zn", "2b", 0.5, 0, 0], ["Zn", "4i", 0, 0.1659, 0], ["Zn", "4j", 0, 0.1701, 0.5], ["Ga", "2c", 0.5, 0, 0.5]], "relaxed_in": "r²SCAN", "starting_structure": "a calculated one from the Alexandria database"}, "values": {"unscreened_plasma_energy_of_free_electrons_eV": 8.51, "least_unscreened_plasma_energy_over_polarisations_eV": 8.36, "polarisation_of_plasmon_and_onset": "none, as they are those of the mean ε", "lowest_plasmon_eV": 11.66, "interband_onset_eV": null, "reflectance_percent": {"450 nm": 69, "550 nm": 70, "633 nm": 73, "650 nm": 74}, "permittivity_at_633_nm": {"ε1": -16, "ε2": 17}, "dip_in_reflectance": {"wavelength_nm": 460, "reflectance_percent": 69}, "interband_ε2": {"0.5 eV": 68, "0.75 eV": 27, "1 eV": 15, "1.25 eV": 12, "1.5 eV": 15, "2 eV": 16, "3 eV": 9.7, "5 eV": 3.2}, "plasmonic_quality_−ε1/ε2_at_633_nm": 0.96, "colour_CIELAB": {"L*": 87, "a*": 1, "b*": 1, "C*": 2}, "sunlight_absorbed_by_an_opaque_piece_percent": 20, "daylight_through_a_10_nm_film_percent": 22, "width_of_hyperbolic_range_eV": 0.0, "absorption_of_a_small_sphere_in_water_um2_per_um3": {"400 to 700 nm": 13, "700 to 1350 nm": 2.4}, "mean_interband_ε2_from_800_to_2500_nm": 22}, "ground_state": {"method": "r²SCAN", "program": "dft", "energy_above_hull_meV_per_atom": 44, "magnetic_order": "none"}, "notes_on_the_results": {"notes": ["The free electrons' plasma energy is 8.51 eV (8.8 along a, 8.4 along b and 8.4 along c). The mean ε₁ first rises through zero at 5.86 eV, but with an ε₂ of 3.5 that is too damped to count as a plasmon. With such a loss a zero counts only if its width is under a fifth of its energy, and this one's width is more than that energy. The lowest zero that is sharp, or has little loss, is the plasmon at 11.66 eV.", "Up to 8 eV, the mean ε₂ of the transitions between bands has a local peak of 17 at 1.8 eV. It is already over 1 at 0.3 eV, the lowest energy that is looked at, so no onset is given. A clear window, in which it stays under 1 just above the plasmon, is looked for only where the plasmon lies under 5 eV.", "Between 0.5 and 5 eV, a small sphere of it in water absorbs with its most prominent peak at 4.49 eV, where its cross-section for each volume is 136 μm² per μm³ and ε is −3.1 + 3.3i for the polarisation that absorbs most. The sphere's plasmon needs ε₁ near −3.5 and a small ε₂.", "From 7.63 eV to 7.70 eV, ε₁ is negative for one polarisation and positive for another. But to count as hyperbolic it has to be larger in size than ε₂ in both, and no such range is 0.05 eV wide. Within that stretch it comes nearest at 7.67 eV, where ε is −0.12 + 4.3i along a, −0.05 + 4.2i along b and 0.10 + 4.2i along c.", "The remaining notes are on the crystal's structure and ground state.", "The crystal's relaxation began in space group C2/m with 12 atoms in the primitive cell, and ended within 0.03 Å of the higher symmetry of space group Cmmm."]}, "run_times": {"this_property": ["r²SCAN single point with independent-particle optics (12 atoms, 320 k-points, 80-point k-mesh for the optics, 154 bands, k·p interpolation between the k-points): 40 s on 16 vCPUs (Intel Xeon)."]}}